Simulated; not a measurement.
{"title": "PF₃ breaking its P–F bond, on bare NiO(100)", "sort": "an etchant's dissociation", "process": "chemical etching, by neutral molecules or atoms in a vacuum, with no ions, light or solvent", "equation": "the surface + PF₃(g) → F (on 1 Ni) + PF₂ (on 1 O), which forms POF₂, where the POF₂ is held as an anion, with a Bader charge of -0.8", "notation": "A star marks an atom that is bound to the rest of the solid, a dot a dangling bond, and (g) one molecule or atom in the gas.", "surface": "bare NiO(100).", "molecules": ["PF₃, phosphorus trifluoride"], "series": [{"series": "A molecule breaks one of its bonds on a bare surface (the surface: bare NiO(100))", "what_changes": "the etchant", "here": "PF₃"}, {"series": "A molecule breaks one of its bonds on a bare surface (the etchant: PF₃)", "what_changes": "the surface and its site", "here": "bare NiO(100)"}], "method": {"slab": "The slab was cut from the bulk crystal, with 3 planes, of which the lowest is held. Its (111) planes of Ni have opposed moments, and the lattice is cubic, at that state's relaxed volume. Its back is bare and relaxed. For this record DFT relaxed all but the 32 held atoms of the slab's 96 (Ni₄₈O₄₈), in a periodic cell of 11.74 by 11.74 Å at 90° (1.38 nm²) that is 22.5 Å high.", "dft": "Plane-wave PAW DFT, with a cutoff of 570 eV (around which the plane waves fade out), the Γ point alone, Gaussian smearing of 0.01 eV and a dipole correction. Each gas is one molecule in a box, at the same cutoff. Structures were converged on r²SCAN+rVV10's own forces, to 0.03 eV/Å unless a doubt says otherwise, by our optimiser, in which a learned potential only chooses the next point. Each energy is then a single point with a search for lower electronic states, magnetic ones included. The values in HSE06-D3(BJ), rev-vdW-DF2, RPBE and ωB97M-V are such single points on r²SCAN+rVV10's structures, and not those methods' own minima or saddles. RPBE has no dispersion term, so can put a state that dispersion binds, as it does a large adsorbed molecule, far too high.", "search": "Paths were searched with the potential PET-MAD (PET-MAD-S 1.6, learned from r²SCAN without spin), with D3(BJ) added. From 1 choice of reacting atoms it relaxed 184 poses with the bonds half made, tried to climb from 13 of them to saddles, and drove the bonds from 16 other starts, and found 22 paths, repeats included. 4 of the lowest paths were then tried in DFT. The record gives one that runs downhill from the gas if there is one, and otherwise the lowest, preferring those without side reactions. Each saddle has a negative curvature in DFT, and was followed down on both sides. A lower path, or another reaction altogether, may exist. Any barrier between the gas and the path's start wasn't searched for in DFT. Beside those counts, a second search from 25 new starts, with another learned potential, offered DFT two further paths. The path that is given came from it. The lowest product was sought from poses of the whole gas, and then by 652 relaxations in another learned potential, with the fragments set down at random sites or as in like cases' products. DFT relaxed 2 of the forms that those searches gave. The times that are listed leave out those searches' runs on the potentials.", "zero_point_terms": "They are harmonic, from the vibrations of 14 atoms at and around the reacting bonds, with all the others held.", "warnings": "The optimiser's points go through the program's interface for dynamics, which can warn of a trajectory's energy whenever the search jumps to an unrelated structure. A real change of electronic state at a given structure shows against its single point, and is then listed as a doubt."}, "known_errors": ["This sort of step hasn't been checked against measurements. Where 17 saddles from the same search were set against experiments, mostly for small molecules on silicon and metals, r²SCAN+rVV10's energy from the gas was off by 0.38 eV on average (70% of their mean size), and too low in 16.", "In a random 44 steps with a whole barrier, a harder search from another seed moved that by a mean 0.04 eV (3%), and lowered no highest saddle by over 0.05 eV, but in two it found only a barrier 0.3 or 0.5 eV (5 or 48%) higher. Of eight with a partial or stray path, it lowered one by 1.05 eV (75% of those barriers' mean). Of 11 with no barrier, it gave a saddle in one. ", "Energies are electronic ones, extrapolated to no smearing, with no zero-point, thermal or entropy terms and no spin–orbit coupling. They hold for this slab and coverage, and the slab's size wasn't varied for this case.", "The usual search tries only some starts, at nearby pairs of sites, so for a dissociation it can miss a much easier route, such as an attack from another side or by a farther atom."], "doubts": ["No Hubbard U is applied to Ni.", "Some of these results are doubtful; see the notes after them."], "reacting_bonds": {"mechanism_searched": "One P–F bond parts. The halves were drawn towards open atoms of the surface, but are free to end anywhere, or to part further.", "site_and_mechanism": "with F drawn to Ni and P to O", "bonds_to_break": ["F98–P97"], "pairs_that_the_search_drew_together": ["Ni65–F98", "O81–P97"]}, "outcome": "Two saddles were found on the path. The lowest product found with no other bond of the gas parted is F (on 2 Ni) + PF₂ (on 1 Ni and 1 O).", "values": [{"quantity": "barrier", "definition": "The energy of saddle 2 less that of intermediate 1. It's the path's largest rise from a minimum to a later saddle. Each method takes its own largest such value, among the sound states that it calculated, so in rev-vdW-DF2 and RPBE it's from the path's start to saddle 2.", "eV": {"r²SCAN+rVV10": 1.01, "HSE06-D3(BJ)": 1.04, "rev-vdW-DF2": 0.91, "RPBE": 1.0, "ωB97M-V": 1.07}, "agreement": "The slab's 4 methods with dispersion span 0.16 eV, or 16% of r²SCAN+rVV10's value.", "zero_point_term_to_add_eV": {"r²SCAN+rVV10": -0.01}}, {"quantity": "saddle's energy from the gas", "definition": "The energy of saddle 2 less that of the reactants apart. It's negative where the saddle lies below the gas's level.", "eV": {"r²SCAN+rVV10": 0.03, "HSE06-D3(BJ)": 0.2, "rev-vdW-DF2": 0.05, "RPBE": 0.84, "ωB97M-V": 0.19}, "agreement": "The slab's 4 methods with dispersion agree on the sign, and span 0.17 eV.", "zero_point_term_to_add_eV": {"r²SCAN+rVV10": 0.01}}, {"quantity": "reverse barrier", "definition": "The energy of saddle 1 less that of intermediate 1. It's the largest such rise on the way back from the path's end.", "eV": {"r²SCAN+rVV10": 0.52, "HSE06-D3(BJ)": 0.56, "rev-vdW-DF2": 0.45, "RPBE": 0.4, "ωB97M-V": 0.74}, "agreement": "The slab's 4 methods with dispersion span 0.29 eV, or 56% of r²SCAN+rVV10's value.", "zero_point_term_to_add_eV": {"r²SCAN+rVV10": 0.02}}, {"quantity": "largest rise", "definition": "Each method's own largest rise from one state to a later one, between the reactants and the products, among the states that it calculated. In r²SCAN+rVV10 it's from intermediate 1 to saddle 2.", "eV": {"r²SCAN+rVV10": 1.01, "HSE06-D3(BJ)": 1.04, "rev-vdW-DF2": 0.91, "RPBE": 1.0, "ωB97M-V": 1.07}, "agreement": "The slab's 4 methods with dispersion span 0.16 eV, or 16% of r²SCAN+rVV10's value.", "zero_point_term_to_add_eV": {"r²SCAN+rVV10": -0.01}}, {"quantity": "reaction energy", "definition": "The energy of the path's end less that of the reactants apart. It's negative where the step releases energy. The product is the minimum in which this path ends, and may not be the lowest.", "eV": {"r²SCAN+rVV10": -0.03, "HSE06-D3(BJ)": 0.12, "rev-vdW-DF2": -0.02, "RPBE": 0.76, "ωB97M-V": 0.15}, "agreement": "The slab's 4 methods with dispersion lie on both sides of zero, and span 0.18 eV.", "zero_point_term_to_add_eV": {"r²SCAN+rVV10": 0.02}}, {"quantity": "reaction energy to the lowest product found", "definition": "The energy of the same bond's splitting, to the lowest product of a separate search over sites and conformers, which a learned potential proposed and DFT relaxed. No path to that product was calculated. This case's series take this value. In it P97 is bonded to O81, F100, F99 and Ni65; F98 is bonded to Ni65 and Ni68. The lowest product also has O49–Ni65, Ni65–O81 and Ni65–O93 parted, which its energy includes.", "eV": {"r²SCAN+rVV10": -0.54, "HSE06-D3(BJ)": -0.2, "rev-vdW-DF2": -0.73, "RPBE": 0.11, "ωB97M-V": 0.11}, "agreement": "The slab's 4 methods with dispersion disagree on the sign, and span 0.84 eV, or 156% of r²SCAN+rVV10's value. RPBE, without dispersion, has the opposite sign to r²SCAN+rVV10."}], "rate_constants": {"about": "log₁₀ of rates in s⁻¹ over one saddle at one site, by harmonic transition-state theory. Each takes its method's energies, and r²SCAN+rVV10's quantum vibrations of the atoms that the zero-point terms cover, with those under 50 cm⁻¹ raised to that. The spread is that of the methods with dispersion. It isn't the whole error, since tunnelling, other paths, anharmonic motion and the other atoms' entropy are left out. None is given where a barrier is too low for the theory, or from a molecule that the method binds by under 3kT. They haven't been checked against measurements, and aren't rates of growth or etching.", "tables": [{"of": "From the gas over saddle 2. It's for a free site and an ideal gas at 1 Torr, and holds while adsorbed molecules mostly desorb again. None is given where they would mostly fill the site.", "rates": [{"celsius": 250, "log10_per_second": {"r²SCAN+rVV10": 0.5, "HSE06-D3(BJ)": -1.1, "rev-vdW-DF2": 0.4, "RPBE": -7.3, "ωB97M-V": -0.9}, "spread_in_decades": 1.6}, {"celsius": 600, "log10_per_second": {"r²SCAN+rVV10": 1.1, "HSE06-D3(BJ)": 0.1, "rev-vdW-DF2": 1.0, "RPBE": -3.6, "ωB97M-V": 0.2}, "spread_in_decades": 1.0}]}, {"of": "From intermediate 1 over saddle 2. The molecule can desorb instead, so this doesn't rank gases by how readily they react. In rev-vdW-DF2 another of the path's rises is larger, so there the step can be slower than this.", "rates": [{"celsius": 25, "log10_per_second": {"r²SCAN+rVV10": -3.6, "HSE06-D3(BJ)": -4.2, "rev-vdW-DF2": 1.3, "RPBE": null, "ωB97M-V": -4.7}, "spread_in_decades": 6.0}, {"celsius": 250, "log10_per_second": {"r²SCAN+rVV10": 3.8, "HSE06-D3(BJ)": 3.5, "rev-vdW-DF2": 6.6, "RPBE": null, "ωB97M-V": 3.2}, "spread_in_decades": 3.4}, {"celsius": 600, "log10_per_second": {"r²SCAN+rVV10": 7.7, "HSE06-D3(BJ)": 7.5, "rev-vdW-DF2": 9.4, "RPBE": null, "ωB97M-V": 7.3}, "spread_in_decades": 2.1}]}, {"of": "Backwards from intermediate 1 over saddle 1.", "rates": [{"celsius": 25, "log10_per_second": {"r²SCAN+rVV10": 3.3, "HSE06-D3(BJ)": 2.7, "rev-vdW-DF2": 4.6, "RPBE": 5.3, "ωB97M-V": -0.3}, "spread_in_decades": 4.9}, {"celsius": 250, "log10_per_second": {"r²SCAN+rVV10": 7.2, "HSE06-D3(BJ)": 6.8, "rev-vdW-DF2": 7.9, "RPBE": 8.3, "ωB97M-V": 5.1}, "spread_in_decades": 2.8}, {"celsius": 600, "log10_per_second": {"r²SCAN+rVV10": 9.2, "HSE06-D3(BJ)": 9.0, "rev-vdW-DF2": 9.7, "RPBE": 9.9, "ωB97M-V": 8.0}, "spread_in_decades": 1.7}]}]}, "notes": ["HSE06-D3(BJ)'s values are less sure, since the program warned of the surface before the step, the path's start, saddle 1, intermediate 1, saddle 2 and the path's end (dispersion reference change).", "D3's coefficients for Ni switch near these structures, by a step of about 0.07 eV for each such atom, so HSE06-D3(BJ)'s values, and any that build on them, are less sure."], "states": {"about": "All of these are r²SCAN+rVV10's, unless a key names another method. An atom's number is its place in the cell, and a bonded neighbour is any atom within about 1.3 times the sum of the covalent radii, which at a saddle can be a mere contact. Energies count from the surface before the step, with any arriving gas far away. An imaginary wavenumber is from DFT's curvature along a direction that the optimiser's model gave, so its size is a lower limit. Atoms' moments are Hirshfeld's. A slab's gap and edges are those of the whole thin slab at its k-points, surface states and underside included, so they aren't the material's own. Where a molecule has no bound empty level, its LUMO is a state of its box. The dipole is the whole cell's, and is positive where its positive end is on top.", "in_order": [{"state": "the surface before the step", "is": "a minimum", "bonded_neighbours_Å": {"Ni65": "O49 2.04, O93 2.07, O96 2.07, O84 2.08, O81 2.08", "O81": "Ni33 2.06, Ni73 2.07, Ni74 2.07, Ni66 2.08, Ni65 2.08"}, "bader_charges_e": {"Ni65": 1.25, "O81": -1.25}, "moments_muB": {"cell": 0.0, "Ni1": 1.6, "Ni2": 1.6, "Ni3": 1.6, "Ni4": 1.6}, "gap_eV": {"r²SCAN+rVV10": 1.88, "HSE06-D3(BJ)": 3.6}, "band_edges_from_the_vacuum_eV": {"r²SCAN+rVV10": {"highest_filled": -4.78, "lowest_empty": -2.9}, "HSE06-D3(BJ)": {"highest_filled": -5.6, "lowest_empty": -2.0}}, "dipole_e_Å": 0.0}, {"state": "the arriving gas", "is": "a molecule of PF₃", "lengths_Å": {"F98–P97": 1.57}, "bonded_neighbours_Å": {"P97": "F98 1.57, F100 1.57, F99 1.57", "F98": "P97 1.57"}, "bader_charges_e": {"P97": 2.46, "F98": -0.82}, "homo_lumo_gap_eV": {"r²SCAN+rVV10": 7.1, "HSE06-D3(BJ)": 8.03}}, {"state": "the path's start", "is": "a minimum", "energy_eV": -0.97, "lengths_Å": {"F98–P97": 1.57, "Ni65–F98": 2.88, "O81–P97": 2.71}, "bonded_neighbours_Å": {"Ni65": "O49 2.04, O96 2.06, O84 2.07, O93 2.08, O81 2.09", "O81": "Ni73 2.05, Ni33 2.06, Ni74 2.09, Ni65 2.09, Ni66 2.13", "P97": "F100 1.57, F98 1.57, F99 1.57, Ni66 2.22", "F98": "P97 1.57"}, "bader_charges_e": {"Ni65": 1.25, "O81": -1.24, "P97": 2.49, "F98": -0.83, "sum over the atoms from the gas": 0.02}, "moments_muB": {"cell": 0.0, "Ni2": 1.61, "Ni1": 1.6, "Ni3": 1.6, "Ni4": 1.6}, "gap_eV": {"r²SCAN+rVV10": 1.87, "HSE06-D3(BJ)": 3.63}, "dipole_e_Å": -0.06, "other_bonds_since_the_reactants": "Ni66–P97 formed"}, {"state": "saddle 1", "is": "a saddle", "energy_eV": -0.45, "lengths_Å": {"F98–P97": 1.71, "Ni65–F98": 2.09, "O81–P97": 1.76}, "imaginary_wavenumber_per_cm": 110, "bonded_neighbours_Å": {"Ni65": "O96 2.04, O49 2.07, O84 2.09, O93 2.11, O81 2.16, F98 2.09", "O81": "P97 1.76, Ni73 2.08, Ni74 2.16, Ni65 2.16", "P97": "F100 1.60, F98 1.71, F99 1.71, O81 1.76, Ni66 2.31", "F98": "P97 1.71, Ni65 2.09"}, "bader_charges_e": {"Ni65": 1.29, "O81": -1.38, "P97": 2.44, "F98": -0.8, "sum over the atoms from the gas": 0.03}, "moments_muB": {"cell": 0.0, "Ni2": 1.61, "Ni9": -1.61, "Ni10": -1.61, "Ni1": 1.6}, "gap_eV": {"r²SCAN+rVV10": 1.74, "HSE06-D3(BJ)": 3.64}, "dipole_e_Å": -0.48, "other_bonds_since_the_reactants": "Ni66–P97 and Ni74–F99 formed"}, {"state": "intermediate 1", "is": "a minimum", "energy_eV": -0.98, "lengths_Å": {"F98–P97": 1.83, "Ni65–F98": 2.01, "O81–P97": 1.66}, "bonded_neighbours_Å": {"Ni65": "F98 2.01, O96 2.03, O49 2.09, O84 2.10, O93 2.11, O81 2.20", "O81": "P97 1.66, Ni66 2.17, Ni65 2.20, Ni74 2.20", "P97": "F100 1.63, F98 1.83, F99 1.83, O81 1.66", "F98": "P97 1.83, Ni65 2.01"}, "bader_charges_e": {"Ni65": 1.3, "O81": -1.46, "P97": 2.33, "F98": -0.78, "sum over the atoms from the gas": -0.05}, "moments_muB": {"cell": 0.0, "Ni1": 1.61, "Ni9": -1.61, "Ni10": -1.61, "Ni65": -1.61}, "gap_eV": {"r²SCAN+rVV10": 1.73, "HSE06-D3(BJ)": 3.62}, "dipole_e_Å": -0.52, "other_bonds_since_the_reactants": "Ni74–F99 formed, and Ni33–O81 parted"}, {"state": "saddle 2", "is": "a saddle", "energy_eV": 0.03, "lengths_Å": {"F98–P97": 3.8, "Ni65–F98": 2.58, "O81–P97": 1.6}, "imaginary_wavenumber_per_cm": 90, "bonded_neighbours_Å": {"Ni65": "O96 1.96, O84 2.05, O49 2.13, O93 2.16", "O81": "P97 1.60", "P97": "O81 1.60, F100 1.61, F99 1.63", "F98": "Ni68 1.90"}, "bader_charges_e": {"Ni65": 1.26, "O81": -1.5, "P97": 2.38, "F98": -0.76, "sum over the atoms from the gas": -0.02}, "moments_muB": {"cell": 0.0, "Ni68": -1.62, "Ni10": -1.61, "Ni70": -1.61, "Ni1": 1.6}, "gap_eV": {"r²SCAN+rVV10": 1.48, "HSE06-D3(BJ)": 3.45}, "dipole_e_Å": -0.52, "other_bonds_since_the_reactants": "Ni68–F98 formed, and Ni33–O81 parted"}, {"state": "the path's end", "is": "a minimum", "energy_eV": -0.03, "lengths_Å": {"F98–P97": 4.54, "Ni65–F98": 3.36, "O81–P97": 1.6}, "bonded_neighbours_Å": {"Ni65": "O96 1.96, O84 2.05, O49 2.05, O93 2.10", "O81": "P97 1.60", "P97": "O81 1.60, F100 1.61, F99 1.62", "F98": "Ni68 1.84"}, "bader_charges_e": {"Ni65": 1.24, "O81": -1.5, "P97": 2.38, "F98": -0.77, "sum over the atoms from the gas": -0.03}, "moments_muB": {"cell": 0.0, "Ni10": -1.61, "Ni9": -1.61, "Ni70": -1.61, "Ni68": -1.61}, "gap_eV": {"r²SCAN+rVV10": 1.26, "HSE06-D3(BJ)": 3.39}, "dipole_e_Å": -0.62, "other_bonds_since_the_reactants": "Ni68–F98 formed, and Ni33–O81 parted"}]}, "structures": {"about": "Positions in Å of the reacting groups and the atoms that hold them, with the vacuum along +z. The minima and saddles are r²SCAN+rVV10's. The slab is periodic in its plane, so two bonded atoms may be printed a cell apart.", "the path's start": "Ni33 13.20 13.20 8.06; O49 11.74 11.73 8.06; Ni65 11.71 11.71 10.10; Ni66 11.71 14.68 10.20; Ni68 11.72 8.80 10.10; Ni73 14.66 11.72 10.10; Ni74 14.67 14.67 10.10; O81 13.21 13.17 10.13; O84 13.19 10.26 10.12; O93 10.23 13.18 10.10; O96 10.25 10.26 10.11; P97 12.12 14.27 12.35; F98 11.94 12.77 12.77; F99 13.62 14.45 12.76; F100 11.47 14.92 13.62", "saddle 1": "Ni33 13.19 13.21 8.04; O49 11.76 11.75 8.08; Ni65 11.69 11.68 10.14; Ni66 11.65 14.74 10.21; Ni68 11.72 8.79 10.10; Ni73 14.73 11.66 10.14; Ni74 14.71 14.69 10.15; O81 13.28 13.11 10.49; O84 13.21 10.24 10.11; O93 10.23 13.20 10.07; O96 10.25 10.25 10.10; P97 12.67 13.72 12.01; F98 11.98 12.16 12.15; F99 14.23 14.41 12.16; F100 12.76 13.62 13.61", "saddle 2": "Ni33 13.20 13.19 8.01; O49 11.76 11.78 8.11; Ni65 11.64 11.54 10.23; Ni66 11.62 14.72 10.12; Ni68 11.72 8.85 10.31; Ni73 14.75 11.66 10.11; Ni74 14.73 14.75 10.14; O81 13.11 13.16 10.68; O84 13.27 10.31 10.02; O93 10.26 13.20 10.14; O96 10.15 10.28 9.99; P97 13.25 13.14 12.27; F98 11.70 9.68 12.02; F99 14.32 14.36 12.40; F100 14.36 11.98 12.40", "the path's end": "Ni33 13.20 13.20 8.01; O49 11.76 11.78 8.09; Ni65 11.63 11.62 10.13; Ni66 11.62 14.74 10.12; Ni68 11.71 8.79 10.29; Ni73 14.74 11.66 10.12; Ni74 14.73 14.75 10.13; O81 13.13 13.20 10.66; O84 13.23 10.33 10.07; O93 10.26 13.21 10.13; O96 10.18 10.29 10.06; P97 13.23 13.19 12.25; F98 11.71 8.92 12.13; F99 14.31 14.39 12.41; F100 14.33 12.02 12.40"}, "notes_on_the_results": {"doubts": ["The program warned of the lowest product in HSE06-D3(BJ) (dispersion reference change)."]}, "run_times": ["search for the step's paths with the learned potential PET-MAD and D3(BJ) (100 atoms): 1,616 s on 16 vCPUs (AMD EPYC).", "starts for a second search with the learned potential PET-MAD and D3(BJ) (100 atoms): 275 s on 8 vCPUs (AMD EPYC).", "searches for saddles and their ends with a learned potential, and not DFT (100 atoms): 32 s on one shared H100.", "single points on a second search's paths with the learned potential PET-MAD and D3(BJ) (100 atoms): 62 s on 4 vCPUs (Intel Xeon).", "r²SCAN+rVV10 relaxation, with the learned potential PET-MAD choosing the steps, 4 runs (96 to 100 atoms): 204 to 667 s each on 16 vCPUs (AMD EPYC, AMD EPYC 9755, Intel Xeon, Intel Xeon 6975P-C).", "r²SCAN+rVV10 single point, with a search for lower electronic states, 9 runs (96 to 100 atoms): 357 to 1,119 s each on 16 vCPUs (AMD EPYC, AMD EPYC 9755, Intel Xeon, Intel Xeon 6975P-C, Intel Xeon Platinum 8375C).", "r²SCAN+rVV10 relaxation of a molecule in the DFT code, with the learned potential PET-MAD choosing the steps (4 atoms): 31 s on 8 vCPUs (AMD EPYC).", "r²SCAN+rVV10 single point of a molecule in the DFT code, with a search for lower electronic states (4 atoms): 29 s on 8 vCPUs (AMD EPYC).", "r²SCAN+rVV10 search for saddles and their ends in the DFT code, with the learned potential PET-MAD choosing the steps (100 atoms): 8,418 s on 16 vCPUs (Intel Xeon).", "rev-vdW-DF2 single point, with a search for lower electronic states, 2 runs (96 to 100 atoms): 256 to 737 s each on 16 vCPUs (AMD EPYC, AMD EPYC 9755).", "RPBE single point, with a search for lower electronic states, 2 runs (96 to 100 atoms): 367 to 395 s each on 16 vCPUs (AMD EPYC 9755, Intel Xeon).", "HSE06-D3(BJ) single point, with a search for lower electronic states, 2 runs (96 to 100 atoms): 20 to 22 s each on one H100.", "ωB97M-V single point, with a search for lower electronic states, 2 runs (96 to 100 atoms): 54 to 56 s each on one H100.", "rev-vdW-DF2 single point of a molecule in the DFT code, with a search for lower electronic states (4 atoms): 20 s on 8 vCPUs (AMD EPYC).", "RPBE single point of a molecule in the DFT code, with a search for lower electronic states (4 atoms): 9 s on 8 vCPUs (AMD EPYC).", "HSE06-D3(BJ) single point of a molecule in the DFT code, with a search for lower electronic states (4 atoms): 22 s on 8 vCPUs (AMD EPYC).", "ωB97M-V single point of a molecule in the DFT code, with a search for lower electronic states (4 atoms): 47 s on 8 vCPUs (AMD EPYC).", "rev-vdW-DF2 single points on 5 structures in the DFT code, with a search for lower electronic states (100 atoms): 5,261 s on 16 vCPUs (Intel Xeon).", "RPBE single points on 5 structures in the DFT code, with a search for lower electronic states (100 atoms): 1,246 s on 16 vCPUs (AMD EPYC).", "HSE06-D3(BJ) single points on 5 structures in the DFT code, with a search for lower electronic states (100 atoms): 104 s on one H100.", "ωB97M-V single points on 5 structures in the DFT code, with a search for lower electronic states (100 atoms): 272 s on one H100.", "r²SCAN+rVV10 force constants by finite differences in the DFT code, 6 runs (96 to 100 atoms): 1,717 to 3,609 s each on 16 vCPUs (AMD EPYC, Intel Xeon).", "r²SCAN+rVV10 force constants by finite differences in the DFT code (4 atoms): 97 s on 8 vCPUs (AMD EPYC)."]}